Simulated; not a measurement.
{"formula": "Ag3HfF7", "space_group": "Cm", "property": "band gap under pressure", "method": {"name": "r²SCAN, from cells of slightly less and more volume with the shape and atoms relaxed, at 0 K", "program": "dft", "known_error": "In our tests of r²SCAN on nine mostly stiff crystals without moments, the gap's dE/d ln V was on average 1.0 eV from the measured one and its dE/dP 7 meV per GPa, though a soft crystal's error per GPa can be many times that."}, "notes": ["The slopes leave out spin–orbit coupling, which can change them.", "The remaining notes are on the crystal's structure and ground state.", "r²SCAN puts Cu's and Ag's filled d levels too high, so such a compound's gap is typically 1 to 2 eV too narrow, and can close."], "caution": "Some of these results are doubtful; see the notes after them.", "structure": {"cell": {"a": 7.723, "b": 7.587, "c": 6.26, "beta": 119.99}, "sites": [["Ag", "2a", 0, 0, 0], ["Ag", "4b", 0.0086, 0.2142, 0.6043], ["Hf", "2a", 0.5547, 0, 0.1056], ["F", "2a", 0.3402, 0, 0.2049], ["F", "2a", 0.6288, 0, 0.8291], ["F", "2a", 0.8664, 0, 0.2779], ["F", "4b", 0.1432, 0.2883, 0.3343], ["F", "4b", 0.364, 0.1878, 0.8619]], "relaxed_in": "r²SCAN", "starting_structure": "a calculated one from the Alexandria database"}, "values": {"gap_slope_with_pressure_meV_per_GPa": -57.6, "gap_slope_with_log_volume_eV": 2.29, "least_direct_gap_slope_with_log_volume_eV": 1.36, "hydrostatic_bulk_modulus_GPa": 39.7}, "ground_state": {"method": "r²SCAN", "program": "dft", "energy_above_hull_meV_per_atom": 14, "band_gap_eV": 2.04, "band_gap_with_spin_orbit_eV": 1.95, "magnetic_order": "none"}, "notes_on_the_results": {"notes": ["With 2% less and more volume (steps of 0.02 in ln V), and the shape and atoms relaxed, the pressure changes by +0.86 and −0.73 GPa, which is a bulk modulus of 39.7 GPa. Each 1% of volume changes a by 0.10%, b by 0.66% and c by 0.42%, and the angles too.", "The r²SCAN gap changes by −45 meV when squeezed and by +46 meV when stretched, so dE/d ln V is 2.29 eV and dE/dP is −57.6 meV per GPa.", "The least direct gap changes by −27 meV when squeezed and by +27 meV when stretched, so its dE/d ln V is 1.36 eV and its dE/dP is −34.2 meV per GPa.", "Its elastic constants didn't settle whether the structure is mechanically stable, and these results are for it with its symmetry kept."]}, "run_times": {"this_property": ["r²SCAN relaxation in a fixed cell, 9 runs (11 atoms, 240 k-points): from 13 s (2 steps) to 46 s (5 steps) on 16 vCPUs (AMD EPYC), summing to 4.2 min.", "r²SCAN single point with band energies, 3 runs (11 atoms, 60 k-points, bands at 44 k-points): 20 to 21 s each on 4 vCPUs (AMD EPYC), summing to 61 s.", "Together these used 71 vCPU-minutes."]}}